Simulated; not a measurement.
{"film": "amorphous InGaZnO₄", "defect": "one added H", "series": "Added H atoms in amorphous InGaZnO₄, from site to site", "method": "Plane-wave PAW DFT in our DFT code, at the one k-point (¼, ¼, ¼) and at the film's own fixed lattice. r²SCAN found the structures, with the middle of a smooth cutoff at 330 eV in the searches and then at 540 eV. HSE06, DD-PBE0 and HISS are single points at those structures, at 510 eV. DD-PBE0 has 1/ε∞ = 0.276 of exact exchange, by the film's calculated ε∞, and HISS is a double range-separated hybrid. An even number of electrons was relaxed without spin, and then tested for a lower magnetic state in r²SCAN, but in the hybrids only at saddles with a narrow gap. \"HSE06, relaxed\" is no single point, but has each structure converged again in HSE06. At each charge DFT relaxed starting structures about the site, and for a full shell that stayed there a learned potential proposed more. The lowest form at the site was taken, which needn't be the lowest in the cell. Where hops were searched, it then settled, step by step, into any lower minimum that it reaches with its electrons kept, either over less than 0.2 eV or, if that minimum is no hop away, by a way no higher than its lowest hop. Values are for the settled form unless they say otherwise. H was searched throughout one sphere, of radius 3.5 Å about an O, so its forms lie at different places. At +1 it's a hydroxyl. At −1 it was searched as H⁻ on metal, and separately as a hydroxyl beside two electrons that metals trap within 4.2 Å of the H, and a level takes the lower of those in each method unless it says otherwise. That second search mostly began by drawing two metals together as the O between them made way. It had no learned potential, hops or settling, so how fast its form arises is unknown, and charge 0 wasn't started from it. A hop moves an O or H by over 1.5 Å to another site, or changes what an H is bonded to. It keeps any trapped electrons at every minimum and saddle on its way, and in r²SCAN has a barrier back of at least 0.15 eV. Its barrier is r²SCAN's highest saddle over the start, with no zero-point energy or correction for images. Where it has several, those within 0.1 eV of that one were tested too, and some lower ones, as where its prefactor is large. Its rate adds the waiting time over any of them that lengthens the wait by a quarter or more in some method. An untested one may still be the slowest. A rate is along that one way, and counts no time in any minimum but the start. A hop's end may fall further. A single hop may be undone, so these aren't the activation energies of diffusion. Climbing-image nudged elastic bands (NEBs) ran towards the likeliest neighbouring minima. A saddle was sought at each hump, and any that converged was relaxed down both sides, until saddles, or NEBs with no hump, joined the two ends, or a few rounds had run. The lowest hops found are given, with each sort of end in turn. Rates are from harmonic transition-state theory with quantum modes and no thermal expansion, times Skodje and Truhlar's tunnelling factor for a parabolic barrier. A prefactor is one saddle's rate divided by exp(−barrier/kT), so it includes the zero-point energy, which the barrier leaves out. Every method's rate has r²SCAN's prefactor, in which any other mode within 15 cm⁻¹ of zero counts as 15. The modes are the whole cell's, at the lower cutoff. Structures and charges are r²SCAN's. In, Ga and Zn count as bonded to O within 2.65, 2.35 and 2.5 Å, and to H within 2.45, 2.2 and 2.25. A bond to O is broken or made if it passes that by 0.15 Å on both sides. Coordinates are in Å from the O, the vacant site, the H or the middle of two H.", "film's_making": "The film is modelled by 8 cubic, periodic and stoichiometric cells of 168 atoms, with no surface and no hydrogen of their own. A learned potential cooled each from a melt, at 10 K/ps from 1,900 to 700 K, at no pressure. r²SCAN relaxed the cells to zero pressure, though a cube keeps a shear stress of about 1 GPa, and aged them: it put a vacancy (neutral, and +2) or a proton at each O, or a hydride beside each metal atom, relaxed, undid that and relaxed again, and kept any form that was over 0.04 eV lower with no O–O or metal–metal bond. A wider search can still find lower ones. A sputtered or ALD film isn't made so, and its structure may differ.", "known_errors": "At 34 sites r²SCAN's search was repeated with twice the effort and another seed. Of their 50 lowest barriers, 37 stayed within 0.05 eV. The rest moved by a median of 24%, and three several-fold, mostly as the defect began in another form. At the full cutoff and with opposite finite differences, 12 hops' r²SCAN prefactors moved by 0.08 of a decade (root mean square; 20%), but the harmonic approximation itself wasn't tested. Converged again in cells eight times as large, in r²SCAN at the lower cutoff, 61 barriers moved by 0.10 eV (root mean square; 12% of their mean), and most where the defect rearranges the film widely. Nine more had saddles whose filled level lay over r²SCAN's conduction edge or within 0.3 eV of it, and at least four of those ionised. Even with their electrons kept at the defect, the nine fell by 25% on average (17% in HSE06 at those structures), and two by over 75%. At the same structures, 31 r²SCAN barriers differed in VASP by 0.05 eV (root mean square; 6%). Against the RPA at the same structures, 36 barriers of defects with H were on average 12% lower in r²SCAN, and 7 to 8% in HSE06 and DD-PBE0, while HISS's scattered by 12%. For 24 of bare vacancies, the root mean square difference was 5% in HSE06 and DD-PBE0, 10% in r²SCAN and 14% in HISS. ", "lab_check": "We found no measurement of single hops in a film, or of H⁻'s, so only H⁺'s long-range diffusion was tested. For H⁺ in crystalline In₂O₃, HSE06's diffusivity at 450 °C was 6 times the measured one, within our bar of 30 times, but its activation energy was 44% (0.21 eV) too high, which misses our bar of 25%. In amorphous InGaZnO₄, HSE06's diffusivity (a geometric mean of eight cells) was off from four measured ones by a factor of 12 (from the logarithms' root mean square), within the bar of 30, being about 12 times too low at 100 °C and 19 times too high at 400. Its activation energy was 54% (0.44 eV) over the slope through those four, which misses the bar of 25%, and the other methods' were 46 to 68% over. The search was widened after the first comparison, in which HSE06 had a factor of 14 and 61%. The four are from one study, by way of a later paper's figure, of films rich in H whose ratio we took to be 1:1:1, and don't lie on one line: deuterium's slope up to 200 °C is 0.89 eV, and H's from 300 °C is 1.29. In crystalline ZnO, where we set no bar as measured slopes disagree, HSE06's diffusivity at 300 °C was about 85 times two measured ones, which traps may lower. Models of films' anneals and transistors' drift that were built on like calculations have missed their tests against measurements.", "cell": {"atoms": "In24 Ga24 Zn24 O96", "side_Å": 12.84, "film's_density_g/cm³": 5.84}, "site": "cell 5, site 92, an O that was chosen at random, apart from its cell's others", "charges": [{"charge": "+1", "start": {"hydrogen_is": "a hydroxyl", "hydrogen": [{"nearest_O_Å": 0.975, "next_O_Å": 1.92, "between_those_O_Å": 2.8, "nearest_O's_metals": "Ga at 1.92 Å (4 O), Zn at 2.16 Å (5 O)", "Bader_charge_e": 0.58}]}, "search": "21 relaxations at neighbouring places, 53 NEBs and 61 saddles", "hops": [{"hop": "the proton moves to another O", "saddles_on_the_way": 3, "H_moves_Å": [1.89], "film's_change": {"furthest_move": "Zn by 0.79 Å", "move_over_0.5_Å": "1 Zn, 1 In and 1 O", "bonds_broken": "1 In–O, 1 Ga–O and 2 Zn–O", "bonds_made": "3 In–O and 1 Zn–O"}, "saddle": {"its_unstable_mode_moves_most": "H", "hydrogen": [{"nearest_O_Å": 1.12, "next_O_Å": 1.37, "between_those_O_Å": 2.48, "nearest_O's_metals": "Zn at 2.09 Å (4 O), In at 2.11 Å (5 O), In at 2.13 Å (6 O)", "Bader_charge_e": 0.61}], "atoms_within_3.5_Å_of_the_moving_H_xyz": "H 0.00 0.00 0.00; O 0.49 0.96 0.30; O -0.38 -1.26 -0.40; Zn 2.17 -0.28 0.48; Ga -0.28 -1.71 1.43; In -0.60 2.19 -1.05; O 1.34 -1.05 2.04; O -2.41 1.28 -0.21; O -0.79 0.68 -2.54; O -1.65 -0.78 2.23; In -2.35 -0.48 -1.62; Zn 1.05 -2.50 -1.44; In 0.76 2.45 1.78; O 2.69 -1.93 -0.46; Zn -3.10 0.05 1.24; O 3.32 0.72 -0.70", "imaginary_wavenumber_cm⁻¹": 445}, "end": {"hydrogen_is": "a hydroxyl", "hydrogen": [{"nearest_O_Å": 0.988, "next_O_Å": 1.92, "between_those_O_Å": 2.89, "nearest_O's_metals": "In at 2.08 Å (5 O), Zn at 2.15 Å (4 O), In at 2.18 Å (6 O)", "Bader_charge_e": 0.62}]}, "end_over_the_start_eV": {"r²SCAN": 0.22, "HSE06": 0.22, "DD-PBE0": 0.21, "HISS": 0.15, "HSE06, relaxed": 0.22}, "barrier_eV": {"r²SCAN": 0.45, "HSE06": 0.46, "DD-PBE0": 0.46, "HISS": 0.41, "HSE06, relaxed": 0.47}, "barrier's_range_across_methods": {"eV": 0.06, "percent_of_their_mean": 13}, "repeats": [{"method": "Exact exchange with RPA correlation in our DFT code, on r²SCAN's orbitals, with a screening cutoff of 200 eV and at the same k-point and structures. The program warns of so coarse a mesh, but in one InGaZnO₄ cell a 2×2×2 one moved a level and two barriers by under 0.01 eV (about 1% of a barrier).", "barrier_eV": 0.57}], "zero-point_change_eV": -0.08, "rates": {"100 °C": {"prefactor_THz": 16.0, "log10_of_the_rate_per_second": {"r²SCAN": 7.1, "HSE06": 6.9, "DD-PBE0": 7.0, "HISS": 7.6, "HSE06, relaxed": 6.9}, "range_in_decades": 0.8, "H's_rate_over_D's": 3.0}, "250 °C": {"prefactor_THz": 6.8, "log10_of_the_rate_per_second": {"r²SCAN": 8.5, "HSE06": 8.4, "DD-PBE0": 8.4, "HISS": 8.9, "HSE06, relaxed": 8.3}, "range_in_decades": 0.6, "H's_rate_over_D's": 2.3}, "400 °C": {"prefactor_THz": 4.2, "log10_of_the_rate_per_second": {"r²SCAN": 9.2, "HSE06": 9.2, "DD-PBE0": 9.2, "HISS": 9.5, "HSE06, relaxed": 9.1}, "range_in_decades": 0.4, "H's_rate_over_D's": 1.9}}}, {"hop": "the proton moves to another O", "saddles_on_the_way": 4, "at_the_highest": "a rearrangement on the way", "H_moves_Å": [2.64], "film's_change": {"furthest_move": "Zn by 1.83 Å", "move_over_0.5_Å": "2 Zn, 1 Ga and 1 O", "bonds_broken": "2 Ga–O and 4 Zn–O", "bonds_made": "1 In–O, 1 Ga–O and 3 Zn–O"}, "saddle": {"its_unstable_mode_moves_most": "O", "hydrogen": [{"nearest_O_Å": 0.973, "next_O_Å": 1.95, "between_those_O_Å": 2.83, "nearest_O's_metals": "Ga at 1.90 Å (4 O), Zn at 2.13 Å (5 O)", "Bader_charge_e": 0.57}], "moving_O's_metals": "Ga at 1.81 Å (4 O), Zn at 1.85 Å (4 O)", "atoms_within_3.5_Å_of_the_moving_O_xyz": "O 0.00 0.00 0.00; Ga 1.25 -1.21 -0.49; Zn 0.13 -0.01 1.84; O 0.93 -0.94 -2.35; Ga 0.12 2.73 -0.17; O 0.01 2.14 -1.98; O 1.09 -1.97 2.22; O 3.02 -0.99 -0.05; O -1.34 0.74 2.79; O 0.90 -3.06 -0.24; O 1.78 2.63 0.61; In -1.05 -1.81 -2.48; Zn -2.82 -1.82 0.56; Zn 1.51 0.96 -2.91; O -1.37 3.07 0.75; O 1.77 0.45 2.95; Zn -3.08 0.49 -1.53", "imaginary_wavenumber_cm⁻¹": 74}, "end": {"hydrogen_is": "a hydroxyl", "hydrogen": [{"nearest_O_Å": 1.033, "next_O_Å": 1.53, "between_those_O_Å": 2.52, "nearest_O's_metals": "Zn at 2.03 Å (4 O), In at 2.11 Å (5 O), Zn at 2.33 Å (5 O)", "Bader_charge_e": 0.63}]}, "end_over_the_start_eV": {"r²SCAN": -0.15, "HSE06": -0.17, "DD-PBE0": -0.16, "HISS": -0.13, "HSE06, relaxed": -0.18}, "barrier_eV": {"r²SCAN": 0.51, "HSE06": 0.49, "DD-PBE0": 0.49, "HISS": 0.47, "HSE06, relaxed": 0.49}, "barrier's_range_across_methods": {"eV": 0.03, "percent_of_their_mean": 7}, "zero-point_change_eV": 0.03, "rates": {"100 °C": {"prefactor_THz": 1.4, "log10_of_the_rate_per_second": {"r²SCAN": 5.3, "HSE06": 5.6, "DD-PBE0": 5.6, "HISS": 5.7, "HSE06, relaxed": 5.5}, "range_in_decades": 0.5, "H's_rate_over_D's": 0.9}, "250 °C": {"prefactor_THz": 1.7, "log10_of_the_rate_per_second": {"r²SCAN": 7.3, "HSE06": 7.5, "DD-PBE0": 7.5, "HISS": 7.7, "HSE06, relaxed": 7.5}, "range_in_decades": 0.3, "H's_rate_over_D's": 1.0}, "400 °C": {"prefactor_THz": 1.8, "log10_of_the_rate_per_second": {"r²SCAN": 8.5, "HSE06": 8.6, "DD-PBE0": 8.6, "HISS": 8.7, "HSE06, relaxed": 8.6}, "range_in_decades": 0.3, "H's_rate_over_D's": 1.0}}}, {"hop": "the proton moves to another O", "saddles_on_the_way": 4, "H_moves_Å": [2.13], "film's_change": {"furthest_move": "Zn by 1.77 Å", "move_over_0.5_Å": "5 Zn, 6 O and 1 Ga", "bonds_broken": "2 Ga–O and 7 Zn–O", "bonds_made": "1 In–O, 2 Ga–O and 4 Zn–O"}, "saddle": {"its_unstable_mode_moves_most": "H", "hydrogen": [{"nearest_O_Å": 1.169, "next_O_Å": 1.3, "between_those_O_Å": 2.45, "nearest_O's_metals": "Ga at 1.92 Å (4 O), Zn at 2.03 Å (4 O), Zn at 2.17 Å (4 O)", "Bader_charge_e": 0.62}], "atoms_within_3.5_Å_of_the_moving_H_xyz": "H 0.00 0.00 0.00; O 0.27 0.15 1.13; O 0.02 -0.30 -1.27; Zn 1.62 -1.32 0.72; O -0.71 2.26 -0.82; Ga 0.38 1.31 -2.16; Zn -1.55 -1.54 -1.54; In -2.52 1.30 -0.12; Zn 2.00 1.41 1.43; O -2.00 -2.00 0.33; Ga -0.14 0.83 2.87; Zn 1.24 -1.69 -2.54; O 0.83 -3.08 1.03; O 3.04 -0.22 1.46; O 2.37 -2.24 -0.92; O 0.59 2.51 2.27; O -3.04 -0.11 -1.65", "imaginary_wavenumber_cm⁻¹": 873}, "end": {"hydrogen_is": "a hydroxyl", "hydrogen": [{"nearest_O_Å": 1.001, "next_O_Å": 1.67, "between_those_O_Å": 2.66, "nearest_O's_metals": "Ga at 1.92 Å (5 O), Zn at 2.08 Å (5 O), Zn at 2.24 Å (6 O)", "Bader_charge_e": 0.62}]}, "end_over_the_start_eV": {"r²SCAN": 0.57, "HSE06": 0.54, "DD-PBE0": 0.54, "HISS": 0.53, "HSE06, relaxed": 0.55}, "barrier_eV": {"r²SCAN": 0.82, "HSE06": 0.8, "DD-PBE0": 0.81, "HISS": 0.83, "HSE06, relaxed": 0.81}, "barrier's_range_across_methods": {"eV": 0.03, "percent_of_their_mean": 4}, "zero-point_change_eV": -0.1, "rates": {"100 °C": {"prefactor_THz": 34.0, "log10_of_the_rate_per_second": {"r²SCAN": 2.5, "HSE06": 2.7, "DD-PBE0": 2.6, "HISS": 2.3, "HSE06, relaxed": 2.6}, "range_in_decades": 0.4, "H's_rate_over_D's": 4.9}, "250 °C": {"prefactor_THz": 10.0, "log10_of_the_rate_per_second": {"r²SCAN": 5.2, "HSE06": 5.3, "DD-PBE0": 5.2, "HISS": 5.0, "HSE06, relaxed": 5.2}, "range_in_decades": 0.3, "H's_rate_over_D's": 3.1}, "400 °C": {"prefactor_THz": 5.4, "log10_of_the_rate_per_second": {"r²SCAN": 6.6, "HSE06": 6.8, "DD-PBE0": 6.7, "HISS": 6.5, "HSE06, relaxed": 6.7}, "range_in_decades": 0.2, "H's_rate_over_D's": 2.4}}}]}, {"charge": "−1", "start": {"hydrogen_is": "H on metal", "hydrogen": [{"nearest_O_Å": 2.349, "its_metals": "In at 1.73 Å (4 O), Ga at 1.89 Å (4 O)", "Bader_charge_e": -0.4}]}, "search": "22 relaxations at neighbouring places, 13 NEBs and 17 saddles, after pooling with another search in this cell", "ionising": "It can give electrons to the conduction band, as it becomes a hydroxyl. In r²SCAN the lowest such way found has its top 0.73 eV over the start. That is only an upper bound, and has no rate, since the band lies well over its true edge at this k-point.", "hops": [{"hop": "from H on metal to a hydroxyl", "saddles_on_the_way": 2, "H_moves_Å": [2.0], "film's_change": {"furthest_move": "O by 1.05 Å", "move_over_0.5_Å": "2 O", "bonds_broken": "1 In–O and 1 Ga–O", "bonds_made": "1 In–O"}, "saddle": {"its_unstable_mode_moves_most": "H", "hydrogen": [{"nearest_O_Å": 1.42, "next_O_Å": 2.95, "between_those_O_Å": 3.08, "nearest_O's_metals": "Ga at 1.82 Å (4 O), In at 2.11 Å (6 O), In at 2.19 Å (5 O)", "its_metals": "In at 1.77 Å (4 O)", "Bader_charge_e": 0.01}], "atoms_within_3.5_Å_of_the_moving_H_xyz": "H 0.00 0.00 0.00; O -0.84 0.67 -0.93; In 0.60 -0.86 1.43; Ga -0.72 2.35 -0.25; In -2.53 -0.58 -0.96; O 0.95 -1.31 -2.46; In -0.01 0.43 -2.95; O 2.00 -2.30 0.17; O 0.97 2.92 0.31; O -2.07 -2.31 0.16; O 2.87 0.99 0.97; O -1.75 2.37 1.26; Ga 2.45 -1.57 -1.42; O 0.69 0.61 3.14; O 1.15 2.05 -2.30; O -0.93 -1.66 2.71; In 2.79 1.81 -1.05", "imaginary_wavenumber_cm⁻¹": 466}, "end": {"hydrogen_is": "a hydroxyl", "hydrogen": [{"nearest_O_Å": 1.019, "next_O_Å": 2.81, "between_those_O_Å": 3.06, "nearest_O's_metals": "Ga at 1.87 Å (4 O), In at 2.18 Å (6 O), In at 2.32 Å (5 O)", "Bader_charge_e": 0.45}], "trapped_electrons": {"of_the_highest_filled_level": "In with 4 O has 23% (and gains 0.88 e)"}}, "end_over_the_start_eV": {"r²SCAN": 0.41, "HSE06": 0.35, "DD-PBE0": 0.38, "HISS": 0.47, "HSE06, relaxed": 0.34}, "barrier_eV": {"r²SCAN": 0.67, "HSE06": 0.63, "DD-PBE0": 0.64, "HISS": 0.67, "HSE06, relaxed": 0.64}, "barrier's_range_across_methods": {"eV": 0.04, "percent_of_their_mean": 6}, "repeats": [{"method": "Exact exchange with RPA correlation in our DFT code, on r²SCAN's orbitals, with a screening cutoff of 200 eV and at the same k-point and structures. The program warns of so coarse a mesh, but in one InGaZnO₄ cell a 2×2×2 one moved a level and two barriers by under 0.01 eV (about 1% of a barrier).", "barrier_eV": 0.74}], "zero-point_change_eV": -0.04, "rates": {"100 °C": {"prefactor_THz": 12.0, "log10_of_the_rate_per_second": {"r²SCAN": 4.1, "HSE06": 4.5, "DD-PBE0": 4.4, "HISS": 4.0, "HSE06, relaxed": 4.4}, "range_in_decades": 0.5, "H's_rate_over_D's": 1.8}, "250 °C": {"prefactor_THz": 8.7, "log10_of_the_rate_per_second": {"r²SCAN": 6.5, "HSE06": 6.8, "DD-PBE0": 6.7, "HISS": 6.5, "HSE06, relaxed": 6.8}, "range_in_decades": 0.4, "H's_rate_over_D's": 1.5}, "400 °C": {"prefactor_THz": 7.3, "log10_of_the_rate_per_second": {"r²SCAN": 7.9, "HSE06": 8.1, "DD-PBE0": 8.0, "HISS": 7.8, "HSE06, relaxed": 8.1}, "range_in_decades": 0.3, "H's_rate_over_D's": 1.4}}, "notes": ["At the end, in r²SCAN, the highest filled level lies over the conduction edge or within 0.3 eV of it, so in a larger cell the band may take its electrons."]}, {"hop": "H moves among the metals", "saddles_on_the_way": 3, "H_moves_Å": [4.27], "film's_change": {"furthest_move": "O by 1.40 Å", "move_over_0.5_Å": "5 O", "bonds_broken": "2 In–O and 1 Ga–O", "bonds_made": "2 In–O and 1 Zn–O"}, "saddle": {"its_unstable_mode_moves_most": "H", "hydrogen": [{"nearest_O_Å": 2.115, "its_metals": "Ga at 1.69 Å (4 O), In at 1.82 Å (4 O)", "Bader_charge_e": -0.46}], "atoms_within_3.5_Å_of_the_moving_H_xyz": "H 0.00 0.00 0.00; Ga -0.43 1.17 1.15; In 0.44 -0.46 -1.71; O -0.70 -0.61 1.90; O 1.67 1.19 -1.15; O -0.83 2.33 -0.31; O -1.42 -1.46 -1.51; In -2.13 -1.46 0.48; O 1.25 1.92 1.64; O 1.40 -2.23 -1.29; Ga 0.69 2.78 -1.27; In 3.05 0.87 0.33; In 0.81 -1.70 2.77; O -3.36 0.49 -0.15; O -1.68 1.76 2.39", "imaginary_wavenumber_cm⁻¹": 192}, "end": {"hydrogen_is": "H on metal", "hydrogen": [{"nearest_O_Å": 2.456, "its_metals": "In at 1.86 Å (4 O), In at 2.20 Å (5 O)", "Bader_charge_e": -0.46}]}, "end_over_the_start_eV": {"r²SCAN": 0.27, "HSE06": 0.31, "DD-PBE0": 0.31, "HISS": 0.37, "HSE06, relaxed": 0.3}, "barrier_eV": {"r²SCAN": 1.26, "HSE06": 1.27, "DD-PBE0": 1.27, "HISS": 1.31, "HSE06, relaxed": 1.27}, "barrier's_range_across_methods": {"eV": 0.05, "percent_of_their_mean": 4}, "zero-point_change_eV": 0.01, "rates": {"100 °C": {"prefactor_THz": 2.7, "log10_of_the_rate_per_second": {"r²SCAN": -4.6, "HSE06": -4.7, "DD-PBE0": -4.8, "HISS": -5.3, "HSE06, relaxed": -4.7}, "range_in_decades": 0.6, "H's_rate_over_D's": 1.0}, "250 °C": {"prefactor_THz": 3.1, "log10_of_the_rate_per_second": {"r²SCAN": 0.3, "HSE06": 0.3, "DD-PBE0": 0.2, "HISS": -0.2, "HSE06, relaxed": 0.3}, "range_in_decades": 0.5, "H's_rate_over_D's": 1.1}, "400 °C": {"prefactor_THz": 3.2, "log10_of_the_rate_per_second": {"r²SCAN": 3.0, "HSE06": 3.0, "DD-PBE0": 3.0, "HISS": 2.7, "HSE06, relaxed": 3.0}, "range_in_decades": 0.4, "H's_rate_over_D's": 1.1}}}, {"hop": "H moves among the metals", "saddles_on_the_way": 1, "H_moves_Å": [3.17], "film's_change": {"furthest_move": "O by 1.42 Å", "move_over_0.5_Å": "1 O", "bonds_broken": "1 Ga–O", "bonds_made": "1 In–O"}, "saddle": {"its_unstable_mode_moves_most": "H", "hydrogen": [{"nearest_O_Å": 2.135, "its_metals": "Ga at 1.56 Å (4 O)", "Bader_charge_e": -0.39}], "atoms_within_3.5_Å_of_the_moving_H_xyz": "H 0.00 0.00 0.00; Ga -0.41 -0.72 -1.32; O 0.17 1.94 0.88; O -1.44 -1.74 0.29; Ga 1.49 0.81 1.57; O 1.51 -1.10 1.41; O 0.45 0.74 -2.20; Ga -0.09 -2.08 1.55; In -2.43 -0.14 1.29; In 0.09 2.54 -1.21; O -1.98 -0.63 -2.30; O 0.26 -2.15 -2.37; O -1.01 -1.16 2.84", "imaginary_wavenumber_cm⁻¹": 300}, "end": {"hydrogen_is": "H on metal", "hydrogen": [{"nearest_O_Å": 2.433, "its_metals": "Ga at 1.67 Å (4 O), Zn at 2.13 Å (4 O)", "Bader_charge_e": -0.47}]}, "end_over_the_start_eV": {"r²SCAN": 0.36, "HSE06": 0.41, "DD-PBE0": 0.43, "HISS": 0.53, "HSE06, relaxed": 0.41}, "barrier_eV": {"r²SCAN": 1.66, "HSE06": 1.72, "DD-PBE0": 1.75, "HISS": 1.93, "HSE06, relaxed": 1.71}, "barrier's_range_across_methods": {"eV": 0.27, "percent_of_their_mean": 15}, "zero-point_change_eV": -0.04, "rates": {"100 °C": {"prefactor_THz": 110.0, "log10_of_the_rate_per_second": {"r²SCAN": -8.4, "HSE06": -9.2, "DD-PBE0": -9.7, "HISS": -12.0, "HSE06, relaxed": -9.1}, "range_in_decades": 3.6, "H's_rate_over_D's": 1.1}, "250 °C": {"prefactor_THz": 98.0, "log10_of_the_rate_per_second": {"r²SCAN": -2.0, "HSE06": -2.6, "DD-PBE0": -2.9, "HISS": -4.6, "HSE06, relaxed": -2.5}, "range_in_decades": 2.6, "H's_rate_over_D's": 1.1}, "400 °C": {"prefactor_THz": 95.0, "log10_of_the_rate_per_second": {"r²SCAN": 1.5, "HSE06": 1.1, "DD-PBE0": 0.9, "HISS": -0.4, "HSE06, relaxed": 1.2}, "range_in_decades": 2.0, "H's_rate_over_D's": 1.2}}}]}], "note_on_the_runs": "A run of rough relaxations has up to four, with the time of all and the steps of the longest.", "run_times": ["rough r²SCAN relaxations of a search, in our DFT code, 12 runs (169 atoms): 79 to 423 s each on 8 vCPUs (AMD EPYC, Intel Xeon).", "rough r²SCAN bands, with their saddles and descents, in our DFT code, 66 runs (169 atoms): 145 to 2,042 s each on 8 vCPUs (AMD EPYC, Intel Xeon).", "r²SCAN saddle search and single point, in our DFT code, 7 runs (169 atoms): 265 to 552 s each on 8 vCPUs (AMD EPYC, AMD EPYC 9755, Intel Xeon).", "single points in HSE06, DD-PBE0, HISS, with the search for lower states, in our DFT code, 9 runs (169 atoms): 37 to 96 s each on one H200.", "HSE06 saddle search and single point, in our DFT code, 4 runs (169 atoms): 28 to 31 s each on one H200.", "r²SCAN relaxation and single point, in our DFT code, 6 runs (169 atoms): 214 to 285 s each on 8 vCPUs (AMD EPYC, AMD EPYC 9755).", "HSE06 relaxation and single point, in our DFT code, 5 runs (169 atoms): 20 to 25 s each on one H200.", "the whole cell's rough r²SCAN force constants, by finite differences, in our DFT code, 6 runs (169 atoms): 168 to 213 s each on one H200.", "single points in HSE06, DD-PBE0, HISS, with the search for lower states, in our DFT code, 3 runs (169 atoms): 38 to 75 s each on one H100.", "HSE06 saddle search and single point, in our DFT code, 2 runs (169 atoms): 30 to 38 s each on one H100.", "the whole cell's rough r²SCAN force constants, by finite differences, in our DFT code, 2 runs (169 atoms): 171 to 205 s each on one H100.", "single point with r²SCAN, then the RPA, in our DFT code, 4 runs (169 atoms): 85 to 88 s each on one H200.", "a rough r²SCAN saddle and its descents, in our DFT code (169 atoms): 975 s on 4 vCPUs (Intel Xeon).", "HSE06 relaxation and single point, in our DFT code (169 atoms): 22 s on one H100."]}